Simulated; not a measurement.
{"formula": "MgAl2C2", "space_group": "P-3m1", "property": "surface energy and band edges", "of": {"face": "(1 0 -1 1)", "termination": "Al, with C at 0.66 Å beneath it as cut"}, "method": {"name": "r²SCAN on a slab, with HSE06 for the band edges that are marked so", "program": "dft", "known_error": "In our tests on ten faces, ionisation energies were on average 0.4 eV off in HSE06 and 0.8 in r²SCAN, and up to 1.1 and 1.7 too low (MgO), and seven faces' affinities 0.3 and 0.4 eV off on average, and up to 0.9 and 1.2; the surface energy is untested."}, "notes": ["The cut breaks 9.1 Al–C (2.00 Å) and 9.1 Mg–C (2.50 Å) bonds per nm², for the two new faces together.", "The slab is bare and stoichiometric. A learned potential (PET-OMat) chose its cut and starting positions, from which r²SCAN relaxed it, with its middle held. A reconstruction may have been missed.", "The remaining notes are on the crystal's structure and ground state.", "The gap in r²SCAN is typically 20 to 30% too narrow, by our tests."], "structure": {"cell": {"a": 3.373, "c": 5.785}, "sites": [["Mg", "1a", 0, 0, 0], ["Al", "2d", "1/3", "2/3", 0.3506], ["C", "2d", "1/3", "2/3", 0.7296]], "relaxed_in": "r²SCAN", "starting_structure": "a measured one from the Crystallography Open Database", "slab": {"atoms": 40, "thickness_A": 20.9, "surface_cell": {"a": 3.37, "b": 6.7, "gamma": 75.4}}}, "values": {"surface_energy_J_per_m2": 1.6, "ionisation_energy_eV": 3.66, "electron_affinity_eV": 1.54, "ionisation_energy_hse06_eV": 3.86, "electron_affinity_hse06_eV": 1.37, "gap_at_face_eV": 2.12, "tensile_surface_stress_averaged_over_directions_N_per_m": 1.8, "outer_atoms_move_out_from_slab_middle_A": {"Al": -0.18}}, "ground_state": {"method": "r²SCAN", "program": "dft", "energy_above_hull_meV_per_atom": 0, "magnetic_order": "none"}, "run_times": {"this_property": ["The learned potential PET-OMat, first guess at the structure, which DFT may not use (5 atoms): 9 s on 4 vCPUs (AMD EPYC).", "The learned potential PET-OMat, screening and relaxations of candidate slabs, 3 runs (at most 128 atoms): from 32 s (1 face) to 3.7 min (12 faces) on 16 vCPUs, summing to 5.0 min.", "r²SCAN relaxation in a fixed cell, 2 runs (25 k-points, cell with vacuum): 8 s (15 atoms, 4 steps) and 9 s (20 atoms, 2 steps) on 4 vCPUs (AMD EPYC).", "r²SCAN relaxation in a fixed cell, 4 runs (cell with vacuum): from 10 s (30 atoms, 15 k-points, 5 steps) to 21 s (70 atoms, 9 k-points, 6 steps) on 16 vCPUs (AMD EPYC), summing to 55 s.", "r²SCAN single point, 8 runs: from 5 s (5 atoms, 180 k-points) to 18 s (30 atoms, 18 k-points, cell with vacuum) on 4 vCPUs (AMD EPYC), summing to 76 s.", "r²SCAN single point, 4 runs (cell with vacuum): from 7 s (40 atoms, 18 k-points) to 18 s (70 atoms, 12 k-points) on 16 vCPUs (AMD EPYC), summing to 46 s.", "r²SCAN single point with band energies, 3 runs: from 4 s (5 atoms, 144 k-points, bands at 1 k-point) to 12 s (20 atoms, 36 k-points, bands at 19 k-points, cell with vacuum) on 4 vCPUs (AMD EPYC), summing to 22 s.", "r²SCAN single point with band energies, 2 runs (cell with vacuum): 16 s (40 atoms, 18 k-points, bands at 31 k-points) and 43 s (70 atoms, 12 k-points, bands at 29 k-points) on 16 vCPUs (AMD EPYC).", "HSE06 single point with band energies (5 atoms, 196 k-points, bands at 3 k-points): 6 s on 16 vCPUs (AMD EPYC).", "HSE06 single point, 3 runs (cell with vacuum): from 11 s (15 atoms, 16 k-points) to 4.6 min (50 atoms, 6 k-points) on 16 vCPUs (AMD EPYC), summing to 6.8 min.", "Together these used 4.0 vCPU-hours.", "These runs were for 3 cuts of its faces together."]}}